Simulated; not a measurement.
{"formula": "Sc4Hf3O12", "space_group": "P-1", "property": "spin–orbit splittings at the band edges", "method": {"name": "r²SCAN with spin–orbit coupling", "program": "dft", "known_error": "In our tests on 11 semiconductors with no atom heavier than tellurium, r²SCAN's split-off energies were typically 5% under the measured ones (in Carrier and Wei, arXiv:cond-mat/0403409), while its gaps are usually too narrow, and its spin splittings have had only one test against measurement (Sakano et al., arXiv:1205.3005)."}, "notes": ["The bands, and so the gap, were made self-consistent with spin–orbit coupling, with no atom moved.", "The crystal has an inversion, which with time reversal keeps every level twofold, so no band's spins are split.", "Coordinates of k are in the reciprocal axes of the conventional cell.", "The remaining notes are on the crystal's structure and ground state.", "The gap in r²SCAN is typically 20 to 30% too narrow, by our tests."], "structure": {"cell": {"a": 6.156, "b": 6.152, "c": 12.214, "alpha": 99.41, "beta": 99.34, "gamma": 99.7}, "sites": [["Sc", "2i", 0.1051, 0.1363, 0.4059], ["Sc", "2i", 0.1786, 0.3945, 0.6814], ["Sc", "2i", 0.1873, 0.3926, 0.1798], ["Sc", "2i", 0.3585, 0.6789, 0.9456], ["Hf", "2i", 0.1112, 0.1402, 0.9058], ["Hf", "2i", 0.3579, 0.6827, 0.4442], ["Hf", "2i", 0.496, 0.9945, 0.7509], ["O", "2i", 0.0702, 0.4188, 0.8405], ["O", "2i", 0.0814, 0.8247, 0.9639], ["O", "2i", 0.084, 0.8217, 0.4634], ["O", "2i", 0.0848, 0.4222, 0.3415], ["O", "2i", 0.1743, 0.0621, 0.7116], ["O", "2i", 0.1828, 0.0558, 0.2004], ["O", "2i", 0.3179, 0.4151, 0.0374], ["O", "2i", 0.3241, 0.4266, 0.5403], ["O", "2i", 0.4022, 0.6765, 0.7783], ["O", "2i", 0.4069, 0.6833, 0.2817], ["O", "2i", 0.4396, 0.0953, 0.911], ["O", "2i", 0.4445, 0.0917, 0.4118]], "relaxed_in": "r²SCAN", "starting_structure": "a calculated one from the Materials Project"}, "values": {"r²SCAN_gap_without_the_coupling_eV": 4.78, "r²SCAN_gap_with_the_coupling_eV": 4.77, "valence_top_at": "Γ", "conduction_bottom_at": "zone-boundary point k = (0.5, −0.5, 0)", "valence_spin_splitting_meV": 0, "valence_spin_splitting_coefficient_α_eV_Å": 0, "conduction_spin_splitting_meV": 0, "conduction_spin_splitting_coefficient_α_eV_Å": 0}, "ground_state": {"method": "r²SCAN", "program": "dft", "energy_above_hull_meV_per_atom": 15, "magnetic_order": "none"}, "notes_on_the_results": {"notes": ["Without the coupling, neither edge is a threefold level that lies clear of the other bands, so no split-off energy is given."]}, "run_times": {"this_property": ["r²SCAN+SOC single point with band energies (38 atoms, 24 k-points, with a search for the band edges over many further k-points): 1.9 min on 16 vCPUs (AMD EPYC)."]}}